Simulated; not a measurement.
{"formula": "BaAl2O4", "space_group": "P2_12_12_1", "property": "surface energy and band edges", "of": {"face": "(0 1 0)", "terminations": ["Ba2O2, with 2 Al at 1.72 Å beneath it as cut", "2 Al, with 2 O at 0.27 Å beneath it as cut"], "pattern": "2 of 2 that end so"}, "method": {"name": "r²SCAN on a slab, with HSE06 for the band edges that are marked so", "program": "dft", "known_error": "In our tests on ten faces, ionisation energies were on average 0.4 eV off in HSE06 and 0.8 in r²SCAN, and up to 1.1 and 1.7 too low (MgO), and seven faces' affinities 0.3 and 0.4 eV off on average, and up to 0.9 and 1.2; the surface energy is untested."}, "notes": ["The band edges are the crystal's own, and leave out the face's states in the gap, which either side may hold.", "The cut breaks 12.7 Ba–O (2.74 to 3.06 Å) and 4.2 Al–O (1.75 Å) bonds per nm², for the two new faces together.", "The slab's two sides differ, so its energy and stress are their means, and any pair of numbers is in the order of the terminations.", "The slab is bare and stoichiometric. A learned potential (PET-OMat) chose its cut and starting positions, from which r²SCAN relaxed it, with its middle held. A reconstruction may have been missed.", "The remaining notes are on the crystal's structure and ground state.", "The gap in r²SCAN is typically 20 to 30% too narrow, by our tests."], "structure": {"cell": {"a": 5.226, "b": 8.827, "c": 9.04}, "sites": [["Ba", "4a", 0.0042, 0.004, 0.2523], ["Al", "4a", 0.0122, 0.3086, 0.9183], ["Al", "4a", 0.0154, 0.6993, 0.9166], ["O", "4a", 0.0705, 0.5038, 0.9209], ["O", "4a", 0.1416, 0.7634, 0.7482], ["O", "4a", 0.1826, 0.7734, 0.069], ["O", "4a", 0.1855, 0.775, 0.429]], "relaxed_in": "r²SCAN", "starting_structure": "a guess, made by putting other elements into another crystal's structure, and relaxing or resizing it with learned potentials", "slab": {"atoms": 84, "thickness_A": 26.5, "surface_cell": {"a": 5.23, "b": 9.04, "gamma": 90.0}}}, "values": {"mean_surface_energy_J_per_m2": 1.22, "ionisation_energy_eV": [5.21, 6.61], "electron_affinity_eV": [0.52, 1.92], "ionisation_energy_hse06_eV": [5.94, 7.36], "electron_affinity_hse06_eV": [0.2, 1.62], "filled_surface_states_above_valence_top_eV": 0.88, "mean_tensile_surface_stress_averaged_over_directions_N_per_m": -0.1, "outer_atoms_move_out_from_slab_middle_A": [{"O": 0.02, "Ba": -0.18}, {"Al": -0.37}]}, "ground_state": {"method": "r²SCAN", "program": "dft", "energy_above_hull_meV_per_atom": 0, "magnetic_order": "none"}, "notes_on_the_results": {"notes": ["Another cut of this face gives 1.22 J/m², as the mean of its two sides.", "The remaining notes are on the crystal's structure and ground state.", "The crystal's relaxation began in space group P2_1 with 28 atoms in the primitive cell, and ended within 0.03 Å of the higher symmetry of space group P2_12_12_1."]}, "run_times": {"this_property": ["The learned potential PET-OMat, first guess at the structure, which DFT may not use (28 atoms): 13 s on 4 vCPUs (AMD EPYC).", "The learned potential PET-OMat, screening and relaxations of candidate slabs, 4 runs: from 3.5 min (at most 128 atoms, 1 face) to 15 min (at most 128 atoms, 13 faces) on 16 vCPUs (AMD EPYC), summing to 28 min.", "r²SCAN single point, 20 runs (cell with vacuum): from 14 s (56 atoms, 6 k-points) to 76 s (140 atoms, 6 k-points) on 16 vCPUs, summing to 13 min.", "r²SCAN single point, 3 runs (28 atoms, 36 k-points): 26 to 37 s each on 4 vCPUs (AMD EPYC), summing to 91 s.", "r²SCAN relaxation in a fixed cell, 10 runs (cell with vacuum): from 30 s (56 atoms, 8 k-points, 6 steps) to 2.0 min (140 atoms, 4 k-points, 9 steps) on 16 vCPUs (AMD EPYC), summing to 10 min.", "r²SCAN single point with band energies, 5 runs (cell with vacuum): from 96 s (84 atoms, 12 k-points, bands at 22 k-points) to 3.7 min (140 atoms, 6 k-points, bands at 17 k-points) on 16 vCPUs, summing to 13 min.", "r²SCAN single point with band energies, 2 runs (28 atoms, bands at 1 k-point): 16 s (12 k-points) and 19 s (16 k-points) on 4 vCPUs (AMD EPYC).", "HSE06 single point with band energies (28 atoms, 12 k-points, bands at 2 k-points): 23 s on 16 vCPUs (AMD EPYC).", "HSE06 single point, 5 runs (cell with vacuum): from 70 s (56 atoms, 6 k-points) to 99 s (84 atoms, 4 k-points) on 16 vCPUs (AMD EPYC), summing to 6.8 min.", "Together these used 19 vCPU-hours.", "These runs were for 5 cuts of its faces together."]}}